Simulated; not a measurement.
{"formula": "Sc3NbNi8", "space_group": "R3m", "property": "relaxed structure and formation energy", "method": {"name": "r²SCAN", "program": "dft", "known_error": "On alloys and other crystals with few anions or none in our tests, it missed measured formation enthalpies by 0.05 eV per atom and volumes by 1.5% on average. Its competing phases and elements may have used any of our builds. Put on one zero, their energies agreed within 0.13 meV per atom in nine of ten, but about one magnetic run in fifty ended in another state."}, "notes": ["A learned potential took the relaxation's first steps, and DFT finished it. No distortion of lower symmetry was looked for, except any that an order of spins or orbitals brings, so the crystal may be unstable against one.", "The hull is built from a list of measured and predicted phases of these elements, in the same method. Most of those were relaxed by a learned potential and then loosely by DFT, which in a few left the potential's cell as it was.", "In our tests the cohesive energies of 22 transition metals missed by 0.4 eV per atom on average, and a compound carries its elements' errors in proportion.", "The states at the Fermi level are averaged over about 0.1 eV.", "A label such as Sc1 counts that element's sites, in the structure's order.", "Our list of phases has no other structure of this formula, so none was compared."], "structure": {"cell": {"a": 4.817, "c": 23.665}, "sites": [["Sc", "3a", 0, 0, 0], ["Sc", "3a", 0, 0, 0.1257], ["Sc", "3a", 0, 0, 0.4984], ["Nb", "3a", 0, 0, 0.6221], ["Ni", "3a", 0, 0, 0.3126], ["Ni", "3a", 0, 0, 0.812], ["Ni", "9b", 0.1654, 0.8346, 0.8973], ["Ni", "9b", 0.1677, 0.8323, 0.3941]], "relaxed_in": "r²SCAN", "before_relaxation": {"source": "a calculated one from the Alexandria database", "space_group": "R3m", "cell": {"a": 4.862, "c": 23.914}, "sites": [["Sc", "3a", 0, 0, 0], ["Sc", "3a", 0, 0, 0.1258], ["Sc", "3a", 0, 0, 0.4993], ["Nb", "3a", 0, 0, 0.6228], ["Ni", "3a", 0, 0, 0.3129], ["Ni", "3a", 0, 0, 0.8124], ["Ni", "9b", 0.1655, 0.8345, 0.8975], ["Ni", "9b", 0.1676, 0.8324, 0.3946]]}}, "values": {"formation_energy_eV_per_atom": -0.385, "energy_above_hull_meV_per_atom": 46, "cohesive_energy_eV_per_atom": 5.03, "band_gap_eV": 0.0, "states_at_fermi_level_per_eV_per_atom": 0.83, "unenhanced_sommerfeld_coefficient_mJ_per_K2_per_mol_of_atoms": 1.95, "density_g_per_cm3": 7.31, "volume_Å3_per_atom": 13.21, "magnetic_order": "none", "dimensions_of_bonding": 3, "is_polar": true, "nearest_neighbours_Å": {"Ni–Ni": 2.38, "Nb–Ni": 2.77, "Sc–Ni": 2.8}, "neighbours": {"Sc1": "12 Ni (3 at 2.80, 6 at 2.81 and 3 at 2.82 Å), 3 Nb at 2.97 Å and 1 Sc at 2.97 Å", "Sc2": "12 Ni (3 at 2.82, 3 at 2.85 and 6 at 2.86 Å) and 4 Sc (3 at 2.93 and 1 at 2.97 Å)", "Sc3": "12 Ni (3 at 2.82, 3 at 2.84 and 6 at 2.86 Å), 1 Nb at 2.93 Å and 3 Sc at 2.93 Å", "Nb": "12 Ni (6 at 2.77, 3 at 2.84 and 3 at 2.85 Å) and 4 Sc (1 at 2.93 and 3 at 2.97 Å)", "Ni1": "6 Ni (3 at 2.38 and 3 at 2.39 Å), 3 Sc at 2.82 Å and 3 Nb at 2.84 Å [icosahedron]", "Ni2": "6 Ni (3 at 2.43 and 3 at 2.44 Å) and 6 Sc at 2.82 Å [icosahedron]", "Ni3": "6 Ni (3 at 2.39, 2 at 2.43 and 1 at 2.44 Å), 2 Nb at 2.77 Å and 4 Sc (1 at 2.80, 1 at 2.85 and 2 at 2.86 Å) [icosahedron]", "Ni4": "6 Ni at 2.38 to 2.43 Å, 5 Sc (2 at 2.81, 1 at 2.84 and 2 at 2.86 Å) and 1 Nb at 2.85 Å [icosahedron]"}, "lowest_mixture_of_other_formulas": [{"formula": "ScNi2", "space_group": "Fd-3m", "share_of_atoms": 0.75, "formation_energy_eV_per_atom": -0.488, "structure_is_from": "the Materials Project"}, {"formula": "NbNi3", "space_group": "Pmmn", "share_of_atoms": 0.178, "formation_energy_eV_per_atom": -0.281, "structure_is_from": "the Materials Project"}, {"formula": "Nb7Ni6", "space_group": "R-3m", "share_of_atoms": 0.072, "formation_energy_eV_per_atom": -0.21, "structure_is_from": "the Materials Project"}], "energy_above_that_mixture_meV_per_atom": 46}, "notes_on_the_results": {"notes": ["The formation energy is relative to hcp Sc (ferromagnetic in r²SCAN, unlike the real metal; the moments lower that metal by about 40 meV per Sc atom), bcc Nb and ferromagnetic fcc Ni.", "No lower state came from starting with parallel or opposed spins. The relaxation ended with a net 0.15 μB in its cell of 12 atoms, which counts as only a trace, so the final run had no spin."]}, "run_times": {"relaxation_and_ground_state": ["The learned potential PET-OMat, first guess at the structure, which DFT may not use (12 atoms): 10 s on 4 vCPUs (AMD EPYC).", "r²SCAN single point, 13 runs (12 atoms): from 17 s (242 k-points, light settings) to 66 s (242 k-points, spin-polarised, light settings) on 4 vCPUs (Intel Xeon), summing to 10 min.", "r²SCAN single point (12 atoms, 242 k-points, spin-polarised, light settings): 15 s on 16 vCPUs (AMD EPYC).", "r²SCAN relaxation (12 atoms, 256 k-points, spin-polarised, 5 steps): 35 s on 16 vCPUs (Intel Xeon).", "r²SCAN single point with band energies (12 atoms, 256 k-points, bands at 154 k-points): 25 s on 16 vCPUs (Intel Xeon).", "Together these used 61 vCPU-minutes."]}}